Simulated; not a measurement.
{"formula": "PrRh2P2", "space_group": "P4/nmm", "property": "relaxed structure and formation energy", "method": {"name": "r²SCAN", "program": "our DFT code", "known_error": "On compounds of trivalent lanthanides with 4f in the core in our tests, it missed measured volumes by 1.5% and five formation enthalpies by 0.1 eV per atom on average. Its competing phases and elements may have used any of our builds. Put on one zero, their energies agreed within 0.13 meV per atom in nine of ten, but about one magnetic run in fifty ended in another state."}, "notes": ["A learned potential took the relaxation's first steps, and DFT finished it. No distortion of lower symmetry was looked for, except any that an order of spins or orbitals brings, so the crystal may be unstable against one.", "The hull is built from a list of measured and predicted phases of these elements, in the same method. Most of those were relaxed by a learned potential and then loosely by DFT, which in a few left the potential's cell as it was.", "The states at the Fermi level are averaged over about 0.1 eV.", "A label such as Rh1 counts that element's sites, in the structure's order.", "The formation energy is relative to double hcp Pr, fcc Rh and black P (measured enthalpies usually start from red P or else from white P, which lies higher).", "Pr is calculated as trivalent, with its 4f electrons held in the core, so their moment and levels are left out. Its PAW file is pslibrary's, regenerated with an added f projector that was set by agreement with VASP.", "Holding 4f in the core leaves false steps in formation energy from one lanthanide to the next. The energy above the hull mostly cancels these steps. A frozen 4f shell overstates the lanthanides' contraction.", "This is the lowest state found from ten collinear starts."], "caution": "Some of these results are doubtful; see the notes after them.", "structure": {"origin_choice": 2, "cell": {"a": 4.173, "c": 9.573}, "sites": [["Pr", "2c", 0.25, 0.25, 0.258], ["Rh", "2a", 0.75, 0.25, 0], ["Rh", "2c", 0.25, 0.25, 0.6102], ["P", "2b", 0.75, 0.25, 0.5], ["P", "2c", 0.25, 0.25, 0.8626]], "relaxed_in": "r²SCAN", "before_relaxation": {"source": "a calculated one from the Materials Project", "space_group": "P4/nmm", "origin_choice": 2, "cell": {"a": 4.172, "c": 9.575}, "sites": [["Pr", "2c", 0.25, 0.25, 0.2575], ["Rh", "2a", 0.75, 0.25, 0], ["Rh", "2c", 0.25, 0.25, 0.6105], ["P", "2b", 0.75, 0.25, 0.5], ["P", "2c", 0.25, 0.25, 0.862]]}}, "values": {"formation_energy_eV_per_atom": -1.204, "energy_above_hull_meV_per_atom": 8, "band_gap_eV": 0.0, "states_at_fermi_level_per_eV_per_atom": 0.46, "unenhanced_sommerfeld_coefficient_mJ_per_K2_per_mol_of_atoms": 1.09, "density_g_per_cm3": 8.14, "volume_Å3_per_atom": 16.67, "magnetic_order_without_4f_moments": "none", "dimensions_of_bonding": 3, "is_polar": false, "nearest_neighbours_Å": {"Rh–P": 2.34, "Pr–P": 3.12}, "neighbours": {"Pr": "8 P (4 at 3.12 and 4 at 3.17 Å) and 9 Rh (4 at 3.21, 4 at 3.23 and 1 at 3.37 Å) [1 more P at 3.79 Å]", "Rh1": "4 P at 2.47 Å, 4 Rh at 2.95 Å and 4 Pr at 3.23 Å [RhP₄ tetrahedron, angles 107 to 116°]", "Rh2": "5 P (4 at 2.34 and 1 at 2.42 Å) and 5 Pr (4 at 3.21 and 1 at 3.37 Å) [distorted RhP₅ square pyramid]", "P1": "4 Rh at 2.34 Å and 4 Pr at 3.12 Å", "P2": "5 Rh (1 at 2.42 and 4 at 2.47 Å) and 4 Pr at 3.17 Å"}, "lowest_mixture_of_other_formulas": [{"formula": "Rh2P", "space_group": "Fm-3m", "share_of_atoms": 0.6, "formation_energy_eV_per_atom": -0.844, "structure_is_from": "the Materials Project"}, {"formula": "PrP", "space_group": "Fm-3m", "share_of_atoms": 0.4, "formation_energy_eV_per_atom": -1.764, "structure_is_from": "the Materials Project"}], "energy_above_that_mixture_meV_per_atom": 8}, "notes_on_the_results": {"notes": ["Through its 8 P, Pr shares faces with 4 Pr and 5 Rh, edges with 4 Pr and 4 Rh, and corners with 4 Pr and 12 Rh. Through its 4 P, Rh1 shares edges with 4 Pr and 4 Rh, and corners with 8 Pr and 8 Rh (Rh–P–Rh 116 to 122°). Through its 5 P, Rh2 shares faces with 5 Pr, edges with 4 Rh, and corners with 4 Pr and 8 Rh (Rh–P–Rh 122 to 126°).", "Learned potentials relaxed some other structures of this formula and put them higher, and DFT didn't calculate them, so one may still be lower. The nearest is in space group I4/mmm, and is estimated to lie about 45 meV per atom higher.", "The relaxed crystal is itself among the listed phases, one from the Materials Project, and the Materials Project or the COD lists a sample in its space group."]}, "run_times": {"relaxation_and_ground_state": ["Our DFT code, r²SCAN single point, 12 runs: from 9 s (10 atoms, 64 k-points, spin-polarised) to 32 s (20 atoms, 98 k-points, spin-polarised, light settings) on 4 vCPUs (AMD EPYC), summing to 3.2 min.", "Our DFT code, r²SCAN single point, 6 runs (20 atoms, spin-polarised): from 13 s (108 k-points, light settings) to 48 s (288 k-points) on 16 vCPUs (AMD EPYC), summing to 2.1 min.", "Our DFT code, r²SCAN relaxation, 2 runs (10 atoms, 256 k-points, spin-polarised, 4 steps): 15 to 17 s each on 16 vCPUs (AMD EPYC).", "Our DFT code, r²SCAN single point with band energies (10 atoms, 256 k-points, bands at 144 k-points): 9 s on 16 vCPUs (AMD EPYC).", "Together these used 58 vCPU-minutes."]}}